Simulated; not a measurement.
{"formula": "Ba3CuPtO6", "space_group": "C2/c", "property": "magnetic ordering temperature, exchange couplings and magnons", "method": {"name": "r²SCAN+U (U = 3 eV on Cu) fit to collinear orders' energies, with a classical Monte Carlo", "program": "The DFT code and UppASD 6.0.2", "known_error": "Our tests had too few crystals with such spins to give its error."}, "notes": ["The couplings are from the energies of collinear orders, with the relaxed crystal held. 15 runs were made, in cells of up to 44 atoms. The k-meshes have 16 to 30 points.", "Without a U, this fit gave KCuF₃ five times its measured temperature, so with spins on Cu its temperatures may be far too high.", "The Curie–Weiss temperature is much rougher than an ordering temperature, and can have the wrong sign where couplings compete.", "A coupling's neighbours are the number of such pairs that an atom of its first site has, on average.", "With the same couplings, quantum spins S would have mean-field and Curie–Weiss temperatures (S + 1)/S times as large as these classical ones.", "With a U the couplings and magnons may still be too strong. Classical spins order too low, which can hide that in the temperature.", "The values leave out spin–orbit coupling.", "The remaining notes are on the crystal's structure and ground state.", "In our tests on ten oxides and oxychlorides of divalent Cu, the gap in r²SCAN with a U missed measured ones by 0.4 eV on average, and was from 1.0 too narrow to 0.4 too wide.", "r²SCAN+U can choose the wrong magnetic order, or give one to a crystal that really has none.", "Where Cu is beyond divalent, the gap and the moments can be false: r²SCAN with a U gave both to LaCuO₃, whose films are paramagnetic metals (Wang et al., arXiv:2504.07369, 2025)."], "caution": "Some of these results are doubtful; see the notes after them.", "structure": {"cell": {"a": 9.672, "b": 10.227, "c": 6.988, "beta": 93.38}, "sites": [["Ba", "4e", 0, 0.1005, 0.25], ["Ba", "8f", 0.1823, 0.4248, 0.3785], ["Cu", "4e", 0, 0.6992, 0.25], ["Pt", "4c", 0.25, 0.25, 0], ["O", "8f", 0.0588, 0.3306, 0.0261], ["O", "8f", 0.1488, 0.0796, 0.9248], ["O", "8f", 0.2047, 0.3119, 0.7249]], "relaxed_in": "r²SCAN+U (U = 3 eV on Cu)", "starting_structure": "a guess, made by putting other elements into another crystal's structure, and relaxing or resizing it with learned potentials"}, "values": {"neel_temperature_K": null, "mean_field_temperature_K": 13, "curie_weiss_temperature_K": -13, "model_keeps_the_order": true, "magnon_bandwidth_meV": 6.5, "fastest_magnon_speed_km_per_s": 5.7, "mean_spins_with_what_they_induce_μB": {"Cu": 1.0}, "chief_couplings": [{"pair": "Cu–Cu", "distance_Å": 5.89, "neighbours": 2, "spins": "opposed", "J_meV": -1.62}]}, "ground_state": {"method": "r²SCAN+U", "program": "dft", "energy_above_hull_meV_per_atom": 0, "magnetic_order": "antiferromagnetic"}, "notes_on_the_results": {"notes": ["They are fitted to E = −Σ J e·e over pairs of unit vectors, so a positive J favours parallel spins. There are 6 couplings, out to 7.1 Å, which take in those of longer bonds. Of the couplings, 5 are too small to tell from none, and taken as none. The fit misses the energies by 0.06 meV per spin, where those energies span 3.4 meV per spin. So large a misfit could hide weak couplings that matter, so the results are rough.", "All of one atom's couplings add up to: Cu +3.24 meV. In such a sum each counts as positive where it favours this order. In the model, parallel spins lie 3.2 meV per spin above this order, with the structure held.", "In the model this order is stable against every small turn, so no spiral, canting or other order lies lower.", "In a classical Monte Carlo (UppASD) it orders at 0.44 K, against 13 K in mean field. Its couplings of over a twentieth of the strongest join the spins only into chains. The Monte Carlo's figure then rests on what little holds the order together, and on the shape of the sample that was simulated, so it isn't given as a value. Whether and where the real crystal orders would also depend on quantum fluctuations and on the anisotropy, which is left out.", "The magnons are from linear spin-wave theory without anisotropy. The long waves' speed in the slowest direction couldn't be settled."]}, "run_times": {"this_property": ["r²SCAN+U single point, 2 runs (22 atoms, 30 k-points, spin-polarised): 26 to 38 s each on 4 vCPUs (AMD EPYC).", "r²SCAN+U single point, 13 runs (44 atoms, spin-polarised): from 19 s to 30 s (both of those: 16 k-points) on 16 vCPUs (AMD EPYC), summing to 5.6 min.", "UppASD, classical Heisenberg Monte Carlo temperature scan with the model's ground state and spin waves (2 spins and 2 couplings per cell, supercells of some thousands of spins): 24 s on 16 vCPUs (AMD EPYC).", "Together these used 1.7 vCPU-hours."]}}